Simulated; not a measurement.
{"formula": "CaCoNiAs2", "space_group": "I-4m2", "property": "relaxed structure and formation energy", "method": {"name": "r²SCAN", "program": "dft", "known_error": "On magnetic metals in our tests, it missed measured formation enthalpies by 0.08 eV per atom and volumes by 2% on average. Its competing phases and elements may have used any of our builds. Put on one zero, their energies agreed within 0.13 meV per atom in nine of ten, but about one magnetic run in fifty ended in another state."}, "notes": ["A learned potential took the relaxation's first steps, and DFT finished it. No distortion of lower symmetry was looked for, except any that an order of spins or orbitals brings, so the crystal may be unstable against one.", "The hull is built from a list of measured and predicted phases of these elements, in the same method. Most of those were relaxed by a learned potential and then loosely by DFT, which in a few left the potential's cell as it was.", "In our tests the cohesive energies of 22 transition metals missed by 0.4 eV per atom on average, and a compound carries its elements' errors in proportion.", "The states at the Fermi level are averaged over about 0.1 eV.", "Our list of phases has no other structure of this formula, so none was compared.", "r²SCAN puts the magnetic metals Cr, Fe and Co too low in energy beside many of their compounds, so one that has been made can seem unstable, most of all where that element is among its competing phases. In our tests, the formation energies of CoSb, Co₂P, Zr₂Co, HfCo₂, FeGe, FeSi and Cr₃Si lay about 0.1 to 0.2 eV per atom above measured ones, but those of Pt's alloys with Cr or Fe (CrPt₃, FePt, FePt₃ and Fe₃Pt) lay about as far below.", "r²SCAN can give a metal moments that are too large, or that the real one lacks, and can choose the wrong order."], "caution": "Some of these results are doubtful; see the notes after them.", "values": {"formation_energy_eV_per_atom": -0.661, "energy_above_hull_meV_per_atom": 1, "cohesive_energy_eV_per_atom": 4.1, "band_gap_eV": 0.0, "states_at_fermi_level_per_eV_per_atom": 0.37, "unenhanced_sommerfeld_coefficient_mJ_per_K2_per_mol_of_atoms": 0.87, "density_g_per_cm3": 6.25, "volume_Å3_per_atom": 16.34, "magnetic_order": "ferromagnetic", "kind_of_order_is_decided_in_this_method": false, "net_moment_μB_per_formula_unit": 1.72, "dimensions_of_bonding": 3, "is_polar": false, "nearest_neighbours_Å": {"Co–As": 2.35, "Ni–As": 2.35, "Ca–As": 3.12}, "neighbours": {"Ca": "8 As at 3.12 Å [distorted CaAs₈ cube; 2 more As at 3.81 Å]", "Co": "4 As at 2.35 Å and 4 Ni at 2.82 Å [CoAs₄ tetrahedron, angles 106 to 116°]", "Ni": "4 As at 2.35 Å and 4 Co at 2.82 Å [NiAs₄ tetrahedron, angles 106 to 116°]", "As": "2 Co at 2.35 Å, 2 Ni at 2.35 Å, 1 As at 2.67 Å and 4 Ca at 3.12 Å"}, "shortest_distances_of_other_pairs_Å": {"Ca–Co": 3.25, "Ca–Ni": 3.25, "Ca–Ca": 3.99, "Co–Co": 3.99, "Ni–Ni": 3.99}, "lowest_mixture_of_other_formulas": [{"formula": "CaNi2As2", "space_group": "I4/mmm", "share_of_atoms": 0.5, "formation_energy_eV_per_atom": -0.726, "structure_is_from": "the Materials Project"}, {"formula": "CaAs", "space_group": "P-62m", "share_of_atoms": 0.2, "formation_energy_eV_per_atom": -1.288, "structure_is_from": "the Materials Project"}, {"formula": "CoAs2", "space_group": "P2_1/c", "share_of_atoms": 0.15, "formation_energy_eV_per_atom": -0.277, "structure_is_from": "the Materials Project"}, {"formula": "Co", "share_of_atoms": 0.15}], "energy_above_that_mixture_meV_per_atom": 1}, "structure": {"cell": {"a": 3.985, "c": 10.286}, "sites": [["Ca", "2a", 0, 0, 0], ["Co", "2c", 0, 0.5, 0.25], ["Ni", "2d", 0, 0.5, 0.75], ["As", "4e", 0, 0, 0.3704]], "relaxed_in": "r²SCAN", "before_relaxation": {"source": "a calculated one from the Open Quantum Materials Database", "space_group": "I-4m2", "cell": {"a": 4.049, "c": 10.088}, "sites": [["Ca", "2a", 0, 0, 0], ["Co", "2c", 0, 0.5, 0.25], ["Ni", "2d", 0, 0.5, 0.75], ["As", "4e", 0, 0, 0.3682]]}}, "notes_on_the_results": {"notes": ["Through its 8 As, Ca shares faces with 4 Ca, edges with 4 Ca, 4 Co and 4 Ni, and corners with 8 Co and 8 Ni. Through its 4 As, Co shares edges with 4 Ca and 4 Ni, and corners with 8 Ca and 4 Co (Co–As–Co 116°). Through its 4 As, Ni shares edges with 4 Ca and 4 Co, and corners with 8 Ca and 4 Ni (Ni–As–Ni 116°).", "The formation energy is relative to fcc Ca, ferromagnetic fcc Co (lower in r²SCAN than its usual form), ferromagnetic fcc Ni and black As (not its usual form).", "The magnetic order is undecided, since the lowest states are too close to rank with confidence."]}, "run_times": {"relaxation_and_ground_state": ["The learned potential PET-OMat, first guess at the structure, which DFT may not use (5 atoms): 10 s on 4 vCPUs (AMD EPYC).", "r²SCAN single point, 8 runs: from 7 s (5 atoms, 128 k-points, spin-polarised) to 37 s (10 atoms, 288 k-points, spin-polarised, light settings) on 4 vCPUs (AMD EPYC), summing to 2.5 min.", "r²SCAN single point, 4 runs (spin-polarised): from 16 s (10 atoms, 784 k-points) to 43 s (20 atoms, 392 k-points) on 16 vCPUs (AMD EPYC), summing to 98 s.", "r²SCAN relaxation (5 atoms, 512 k-points, spin-polarised, 6 steps): 25 s on 4 vCPUs (AMD EPYC).", "r²SCAN relaxation, 2 runs (spin-polarised, 6 steps): 10 s (10 atoms, 256 k-points) and 79 s (20 atoms, 392 k-points) on 16 vCPUs (AMD EPYC).", "r²SCAN single point with band energies (5 atoms, 1,568 k-points, bands at 284 k-points, spin-polarised): 22 s on 16 vCPUs (AMD EPYC).", "Together these used 68 vCPU-minutes."]}}